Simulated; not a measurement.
{"title": "A matched pair for the selective deposition of Ru: Ru(tmm)(CO)₃, with SiH₃(nBu) as the inhibitor, on Cu(111) and on SiOCH", "precursor": "Ru(tmm)(CO)₃ [tricarbonyl(trimethylenemethane)ruthenium]", "inhibitor": "SiH₃(nBu) [butylsilane]", "series": ["Selective deposition: Ru(tmm)(CO)₃ [tricarbonyl(trimethylenemethane)ruthenium], after each inhibitor, on two surfaces. The first is bare Cu(111), and the second is methylated amorphous SiO₂ (a model of SiOCH), with 2.8 Si–CH₃ and 1.4 OH per nm²"], "method": "Plane-wave PAW DFT, on periodic slabs. Learned potentials quenched any glass and proposed the poses and paths, and r²SCAN+rVV10 refined the lowest, so it gives the structures, bond lengths and charges. The other functionals' energies are single points on those structures, with hybrids only where the slab has a gap. A lower pose or path may exist, and only a few sorts of first reaction were searched. On a layer those were up to three sorts at what is left of the surface, and one attack on the inhibitor.", "known_errors": "Such calculations failed our test of whether they predict a measured selectivity. A kinetic rule, which we fixed beforehand, turned their energies into a call of growth on one surface, on the other, or with no selectivity. It was right for 22 of 50 published cases (44%), where always saying “no selectivity” is right for 25. Of the 25 selective cases it got 6 and had 3 backwards, and it called 9 of the other 25 selective. Where all the functionals agreed it was right for 19 of 38. On 24 further cases it got 11, as does that same guess. This tests the slabs, the energies and that rule together, and says nothing of any one energy's accuracy. The simpler comparisons of rates that are given here weren't tested themselves, and neither they nor the methods' agreement should be read as a forecast of whether or where a film grows. Each surface is one small, ideal patch, which is taken to stay as it is. A rate is that of the most reactive site that was found, however scarce, so a face with few such sites can seem as reactive as one with many. Steps, grain boundaries, dirt, later reactions, the precursor's decomposition in the gas and the growth of nuclei are left out, so a ratio of first steps' rates isn't a film's selectivity. This method's transition states missed our check against measurements: r²SCAN+rVV10 put 18 of 19, mostly of small molecules on silicon and metals, lower against the gas than experiments do, and was off by 0.38 eV on average (76% of their mean size, or 3.7 decades in a rate at 250 °C), and rev-vdW-DF2 by 0.30 eV (59%). A second check judged r²SCAN+rVV10's mean errors by pass marks that we fixed beforehand. Its measurements are mostly of small molecules, and its desorptions mostly of weakly bound ones, near 200 K. The 55 free-energy barriers to desorption from metals were 22% off, mostly too high, which passes, but is no better than guessing one value for all (rev-vdW-DF2 was 30% off, mostly too low, and misses). Without Au and Ag r²SCAN+rVV10's error is 32%, which would miss. The 31 on bare oxides and graphite were 18% off, which passes (rev-vdW-DF2 was 29% off, and misses). The 20 prefactors of desorption were 1.5 decades off, mostly too high, which only just passes, but is no better than guessing one value for all. The 16 free-energy barriers to a first reaction on metals were 26% off, mostly too low, which misses (rev-vdW-DF2 was 26% off, mostly too low, and misses). The 14 free-energy barriers to a layer's decomposition on metals were 51% off, mostly too high, which misses, and is no better than guessing one value for all (rev-vdW-DF2 was 50% off, and misses). The worst was four times too high, in a perfect layer that left its fragments no free site, and 3 more layers gave no value. The 10 chances that a precursor reacts at a collision were 4.2 decades off, too high in 8, which misses, and is no better than guessing one value for all (rev-vdW-DF2 was 4.0 decades off, too high in 8, and misses). About half of those references are our estimates from the dose that saturates a face, whereas the calculation is for its best site. The 12 chances that H₂ or CH₄ reacts at a collision with a metal were 1.6 decades off, too high in 12, which passes (rev-vdW-DF2 was 1.0 decades off, too high in 10, and passes). The 43 full layers' densities were 27% off, which misses. On metals the outcome was right for 42 of 43 molecules that react on heating, and 18 of 27 that leave whole, which misses. Another 5 of its slowest cases hadn't ended. No rate was checked for a precursor of Mo, Ru or Hf, on a native oxide, or for any precursor on a layer. The SiOCH slab may not be in its lowest form. ", "definitions": "Energies are electronic ones, in eV, with no zero-point term. A binding energy, a top and a reaction energy count from the surface and the molecule apart, and are negative where they lie lower. A reaction's top is its highest saddle, or what stands in for one, and its products may lie higher still. Its barrier is that top above the whole molecule's bound state, as it's given. No barrier was searched between that state and the gas or a path's start, so the desorption barrier is taken as the binding's size. A reaction's values are those of the site where its path was followed, and its product may lie lower at another. A table of the fastest reaction's rates takes each method's own fastest at each temperature. But on a layer each reaction's way in from the gas was followed too, and gives the top where it's the harder step. A layer's loss counts from the intact layer, with any co-reactant apart. It's that of one of the better-held molecules, so a weaker one may go sooner, and the last ones later. A method that has no value for it is given r²SCAN+rVV10's in the fates. Those and the uptakes are a freshly dosed layer's, before any co-reactant. A star marks what is bound to the surface, and ·H a molecule or ligand that has taken up a hydrogen.", "rates": {"about": "Rates are by transition-state theory, from each named method's energies on r²SCAN+rVV10's structures, with a value for each temperature. The spread is the range of the methods' logarithms. rev-vdW-DF2 and optB88-vdW are close kin, so their agreement shows little. Gases are ideal, with their translation, rigid rotation, symmetry number and spin. Calculated vibrations are r²SCAN+rVV10's harmonic ones, of the whole molecule and of the surface's light atoms that it engages. A small imaginary one counts as real, and any under 50 cm⁻¹ is raised to that. Estimated vibrations come from a rule of ours, which turns a gas's rigid motions into soft vibrations and is fitted to calculated ones, so their prefactors are only typical ones. On 919 calculated states, most of them outside that fit, it misses the free energy's thermal part by 12% on average (about 13-fold in a rate at 280 °C), and by far more with bulky ligands, so it's shifted to match a like calculated state where there is one. For a bulky precursor that is bonded or reacting on an insulator's layer, that shift instead comes from fits of ours to how tightly its structure is held, made on about 4,000 calculated states. With each face left out in turn, they miss those states' thermal part by 5% on average (about threefold in a rate at 250 °C). They're less sure in the most crowded states, and at a top that is no saddle. On a conductor's layer the same fits are used, and are less sure, since they were made on insulators. They're corrected there by half of their mean miss on the clean face, for that precursor or else for others. Every site is taken to cover 0.2 nm², to match the calculated one, to ignore its neighbours and to trap each molecule that strikes it while it's empty. Desorption follows from that by detailed balance. “At once” marks a constant over kT/h, about 10¹³ s⁻¹, where this theory fails and no spread is given. A reaction's rate is how fast an unreacted site is converted for good, if that were its only reaction. A product can fall back until its by-product leaves, or until a further step uses it up, which is assumed to take a second. Only the time that a site spends unreacted is counted, unless a reaction's note says otherwise, so a rate can exceed that step's. A reaction with no barrier, whose product lies below the bound molecule, is taken straight from the gas, with no wait as that molecule, so its rate is an upper limit. An H atom that splits off an arriving molecule on a metal is assumed not to return. The rate includes the wait for a molecule, so it can't exceed the collisions, and methods that all reach that limit may still differ on the barrier. Tunnelling, other conformers and a weakly bound molecule's free gliding are left out, so the spread isn't the whole error. These are single steps on an ideal face, and not rates of growth.", "celsius": [150, 250, 350], "pressures_Pa": {"precursor": 10, "inhibitor": 100}}, "surfaces": {"Cu(111)": {"is": "bare Cu(111)", "work_function_eV": {"r²SCAN+rVV10": 4.93}}, "SiOCH": {"is": "methylated amorphous SiO₂ (a model of SiOCH), with 2.8 Si–CH₃ and 1.4 OH per nm²", "note": "This is one patch of 1.5 nm² of one glass, whose sites differ from each other and from other patches'. It has strained small rings, and hollows about 5 Å deep. Its methyls are all on top, where a real low-k film also has them inside, and often pores.", "slab's_band_edges_from_the_vacuum_eV": {"r²SCAN+rVV10": {"highest_filled": -7.73, "lowest_empty": -1.43}, "HSE06-D3(BJ)": {"highest_filled": -8.57, "lowest_empty": -1.24}}}}, "precursor_on_the_clean_surfaces": {"Cu(111)": {"cell": "0.88 nm², 64 atoms before the gas, 4×4 k-points and 540 eV", "doubts": ["Some of these results are doubtful; see the notes after them."], "whole_molecule": {"held_by": "3 bonds between its C and the face's Cu and 3 bonds between its Ru and the face's Cu", "shortest_distances_Å": {"its C to the face's Cu": 1.97, "its Ru to the face's Cu": 2.8}, "its_most_stretched_bond": "Ru–C, by 7%", "bader_charge_of_the_bound_molecule_e": -0.49, "binding_energy_eV": {"r²SCAN+rVV10": -0.74, "rev-vdW-DF2": -0.19, "optB88-vdW": -0.2, "spread": "0.55 eV (74%)"}, "vibrations": "calculated", "desorption": {"log10_prefactor_per_second_at_250_C": 18.4, "log10_rate_constant_per_second": {"r²SCAN+rVV10": [10.4, 11.9, 12.9], "rev-vdW-DF2": ["at once", "at once", "at once"], "optB88-vdW": ["at once", "at once", "at once"]}}}, "fastest_reaction_by_r²SCAN+rVV10_at_250_C": {"equation": "Ru(tmm)(CO)₃ → Ru(tmm)(CO)₂* + CO*", "doubts": ["Its top is the highest structure on the lowest way through all that DFT's search calculated, and may be no true saddle.", "Some of these results are doubtful; see the notes after them."], "sort": "scission of its Ru–CO bond", "lengths_at_its_top_Å": {"Ru–C, parting": 2.1}, "bader_charge_of_the_gas's_atoms_at_its_end_e": -0.65, "reaction_energy_eV": {"r²SCAN+rVV10": -1.67, "rev-vdW-DF2": -1.08, "optB88-vdW": -1.12, "spread": "0.59 eV (35%)"}, "vibrations": "calculated", "log10_prefactor_per_second_at_250_C": 13.4, "notes_on_the_results": {"doubts": ["An approximate top stands in for its transition state, so its rate is rough. By r²SCAN+rVV10 at 250 °C its product mostly falls back, so its rate rests on the assumed further step, and would be higher if that is quicker, as when its parts move apart on the metal or one of them desorbs."]}}, "other_reactions": [{"equation": "Ru(tmm)(CO)₃ → Ru(CO)₃* + tmm*", "doubts": ["Some of these results are doubtful; see the notes after them."], "r²SCAN+rVV10": {"reaction_energy_eV": -1.66}, "notes_on_the_results": {"doubts": ["At 250 °C its product mostly falls back.", "One of its bonds parts where no saddle was located, so its saddle is that of another stage.", "Its saddle is very loose, or another motion's.", "On its path the molecule comes near its periodic image, so the values include that contact."]}}, {"equation": "Ru(tmm)(CO)₃ → C₇H₅O₃Ru* + H*, by C–H scission", "r²SCAN+rVV10": {"reaction_energy_eV": -0.54}}], "notes_on_the_results": {"doubts": ["The lowest pose, at -1.38 eV in r²SCAN+rVV10, has one of the molecule's own bonds open. It isn't taken as the bound molecule, as a reaction's path opens such a bond on its way. That can be easy, and a molecule that settles in that pose is held more firmly, and may face higher barriers, than is given."]}}, "SiOCH": {"cell": "1.45 nm², 109 atoms before the gas, 1×1 k-points and 540 eV", "whole_molecule": {"held_by": "1 hydrogen bond between its O and the face's H", "shortest_distances_Å": {"its O to the face's H": 2.1}, "bader_charge_of_the_bound_molecule_e": 0.0, "binding_energy_eV": {"r²SCAN+rVV10": -0.62, "rev-vdW-DF2": -0.55, "optB88-vdW": -0.78, "HSE06-D3(BJ)": -0.7, "ωB97M-V": -0.64, "spread": "0.23 eV (37%)"}, "vibrations": "calculated", "desorption": {"log10_prefactor_per_second_at_250_C": 17.4, "log10_rate_constant_per_second": {"r²SCAN+rVV10": [11.4, 12.6, "at once"], "rev-vdW-DF2": [12.3, "at once", "at once"], "optB88-vdW": [9.5, 11.0, 12.0], "HSE06-D3(BJ)": [10.5, 11.8, 12.7], "ωB97M-V": [11.2, 12.4, "at once"], "spread": [2.8, null, null]}}}, "fastest_reaction_by_r²SCAN+rVV10_at_250_C": {"equation": "O–H* + Ru(tmm)(CO)₃ → O–Ru(CO)₃(tmm·H)*", "doubts": ["Some of these results are doubtful; see the notes after them."], "sort": "addition of the face's O–H to its tmm ligand and its Ru", "lengths_at_its_top_Å": {"O–H, parting": 0.99, "H–C, forming": 1.87, "Ru–O, forming": 2.7}, "bader_charge_of_the_gas's_atoms_at_its_end_e": 0.73, "reaction_energy_eV": {"r²SCAN+rVV10": -0.94, "rev-vdW-DF2": -0.77, "optB88-vdW": -1.09, "HSE06-D3(BJ)": -0.95, "ωB97M-V": -1.05, "spread": "0.32 eV (34%)"}, "vibrations": "calculated", "log10_prefactor_per_second_at_250_C": 13.0, "notes_on_the_results": {"doubts": ["By r²SCAN+rVV10 at 250 °C its product mostly falls back, so its rate rests on the assumed further step, and would be higher if that is quicker.", "Its saddle is very loose, or another motion's.", "Its reaction energy is that of a lower form of the product, to which no way was calculated."]}}, "other_reactions": [{"equation": "Ru(tmm)(CO)₃ → Ru(tmm)(CO)₂* + CO", "r²SCAN+rVV10": {"reaction_energy_with_the_by_product_in_the_gas_eV": 1.17}}]}}, "inhibitor_on_the_clean_surfaces": {"Cu(111)": {"cell": "0.88 nm², 64 atoms before the gas, 4×4 k-points and 510 eV", "whole_molecule": {"held_by": "2 bonds between its Si and the face's Cu and 2 bonds between its H and the face's Cu", "shortest_distances_Å": {"its Si to the face's Cu": 2.36, "its H to the face's Cu": 1.6}, "its_most_stretched_bond": "Si–H, by 14%", "bader_charge_of_the_bound_molecule_e": -0.08, "binding_energy_eV": {"r²SCAN+rVV10": -0.98, "rev-vdW-DF2": -0.52, "optB88-vdW": -0.47, "spread": "0.51 eV (52%)"}, "vibrations": "calculated", "desorption": {"log10_prefactor_per_second_at_250_C": 18.0, "log10_rate_constant_per_second": {"r²SCAN+rVV10": [6.2, 8.5, 10.0], "rev-vdW-DF2": [11.6, 12.9, "at once"], "optB88-vdW": [12.3, "at once", "at once"], "spread": [6.1, null, null]}}}, "fastest_reaction_by_r²SCAN+rVV10_at_250_C": {"equation": "SiH₃(nBu) → SiH₂(nBu)* + H*", "doubts": ["Some of these results are doubtful; see the notes after them."], "sort": "scission of its Si–H bond", "bader_charge_of_the_gas's_atoms_at_its_end_e": -0.29, "reaction_energy_eV": {"r²SCAN+rVV10": -1.54, "rev-vdW-DF2": -0.99, "optB88-vdW": -0.9, "spread": "0.64 eV (42%)"}, "vibrations": "calculated", "notes_on_the_results": {"doubts": ["No barrier was found on the path to its product. By r²SCAN+rVV10 at 250 °C its H could return within a second, so its rate holds only if that H is carried off.", "Its reaction energy is that of a lower form of the product, to which no way was calculated."]}}, "other_reactions": [{"equation": "SiH₃(nBu) → C₄H₁₁Si* + H*, by C–H scission", "doubts": ["Some of these results are doubtful; see the notes after them."], "r²SCAN+rVV10": {"reaction_energy_eV": -0.41}, "notes_on_the_results": {"doubts": ["Its reaction energy is that of a lower form of the product, to which no way was calculated."]}}]}, "SiOCH": {"cell": "1.45 nm², 109 atoms before the gas, 1×1 k-points and 540 eV", "whole_molecule": {"held_by": "no bond or hydrogen bond, going by distances", "shortest_distances_Å": {"its C to the face's H": 2.47}, "bader_charge_of_the_bound_molecule_e": 0.02, "binding_energy_eV": {"r²SCAN+rVV10": -0.6, "rev-vdW-DF2": -0.56, "optB88-vdW": -0.83, "HSE06-D3(BJ)": -0.73, "ωB97M-V": -0.68, "spread": "0.27 eV (45%)"}, "vibrations": "calculated", "desorption": {"log10_prefactor_per_second_at_250_C": 17.4, "log10_rate_constant_per_second": {"r²SCAN+rVV10": [11.5, 12.7, "at once"], "rev-vdW-DF2": [12.0, "at once", "at once"], "optB88-vdW": [8.8, 10.4, 11.5], "HSE06-D3(BJ)": [10.0, 11.4, 12.4], "ωB97M-V": [10.5, 11.9, 12.7], "spread": [3.2, null, null]}}}, "fastest_reaction_by_r²SCAN+rVV10_at_250_C": {"equation": "O–H* + SiH₃(nBu) → O–SiH₂(nBu)* + H₂", "sort": "exchange of its H with the face's O–H", "lengths_at_its_top_Å": {"O–H, parting": 1.1, "Si–H, parting": 1.7, "H–H, forming": 1.17, "Si–O, forming": 1.93}, "reaction_energy_with_the_by_product_in_the_gas_eV": {"r²SCAN+rVV10": -1.33, "rev-vdW-DF2": -1.26, "optB88-vdW": -1.52, "HSE06-D3(BJ)": -1.35, "ωB97M-V": -1.38, "spread": "0.26 eV (20%)"}, "desorption_barrier_of_the_by_product_eV": {"r²SCAN+rVV10": 0.05, "rev-vdW-DF2": 0.06, "optB88-vdW": 0.08, "HSE06-D3(BJ)": 0.07, "ωB97M-V": 0.06, "spread": "0.03 eV"}, "vibrations": "calculated", "log10_prefactor_per_second_at_250_C": 11.7}}}, "inhibitor_layers": {"Cu(111)": {"form": "a layer of SiC₄H₁₁ from SiH₃(nBu), held by Si–Cu bonds (SiH₃(nBu) → SiC₄H₁₁* + ½ H₂)", "molecules_in_the_cell": 9, "molecules_per_nm2": 6.1, "height_Å": 8.2, "bonds_to_the_face": {"Si–Cu": {"for_each_molecule": 3.0, "mean_Å": 2.4}}, "share_of_the_face_hidden_from_above": 1.0, "widest_opening_from_above_Å": 0.0, "widest_opening_with_one_missing_Å": 2.9, "energy_of_adding_the_first_eV": {"r²SCAN+rVV10": -1.2, "rev-vdW-DF2": -0.78, "optB88-vdW": -0.72, "spread": "0.48 eV (40%)"}, "loss_by_heat": {"equation": "SiC₄H₁₁* → C₄H₉* + SiH* + H*", "doubts": ["Some of these results are doubtful; see the notes after them."], "reaction_energy_eV": {"r²SCAN+rVV10": 1.53, "rev-vdW-DF2": 1.49, "optB88-vdW": 1.67, "spread": "0.18 eV (12%)"}, "vibrations": "calculated and estimated", "log10_rate_of_crossing_its_top_per_molecule_per_second": {"r²SCAN+rVV10": [-13.7, -8.6, -5.2], "rev-vdW-DF2": [-11.2, -6.6, -3.5], "optB88-vdW": [-11.5, -6.8, -3.7], "spread": [2.5, 2.0, 1.7]}, "notes_on_the_results": {"doubts": ["By r²SCAN+rVV10 at 250 °C its product mostly falls back, so its rate of crossing is an upper limit on its decomposing by this path.", "A stretch of its way has no located saddle, and a higher one may lie there.", "Bonds other than its own changed too, and the energies include that.", "In SiC₄H₁₁* → C₄H₉* + SiH* + H* nothing was followed to the gas. Its products lie where the path ended, which may be far above their lowest places. So the molecule may decompose nearly as fast as it crosses that top.", "At the top of SiC₄H₁₁* → C₄H₉* + SiH* + H* one of the face's Cu atoms is pulled 2.1 Å out of it. The top's energy includes that, so it isn't the reaction's on a flat face."]}}, "notes_on_the_results": {"doubts": ["With one more molecule, other bonds changed as DFT relaxed it, so a denser layer of further products may form."]}}, "SiOCH": {"no_layer": "No layer was built, since by r²SCAN+rVV10 the whole molecule leaves within a second even at 100 °C, and no reaction that was found would leave a lasting product within an hour at 1 kPa and up to 400 °C."}}, "precursor_on_a_full_layer": {"Cu(111)": {"cell": "1.48 nm², with 252 atoms in the slab and its layer, 2×2 k-points and a cutoff of 540 eV", "not_searched": ["The clean face's reaction Ru(tmm)(CO)₃ → C₇H₅O₃Ru* + H*, by C–H scission wasn't searched here."], "whole_molecule": {"held_by": "no bond or hydrogen bond, going by distances", "shortest_distances_Å": {"its O to an inhibitor's H": 2.71}, "height_of_its_Ru_above_the_undisturbed_layer's_highest_heavy_atom_Å": 4.0, "bader_charge_of_the_bound_molecule_e": -0.01, "binding_energy_eV": {"r²SCAN+rVV10": -0.32, "rev-vdW-DF2": -0.3, "optB88-vdW": -0.46, "spread": "0.16 eV (50%)"}, "vibrations": "estimated", "desorption": {"log10_rate_constant_per_second": {"r²SCAN+rVV10": ["at once", "at once", "at once"], "rev-vdW-DF2": ["at once", "at once", "at once"], "optB88-vdW": ["at once", "at once", "at once"]}}}}}, "precursor_on_a_layer_with_one_molecule_missing": {"Cu(111)": {"cell": "1.48 nm², with 236 atoms in the slab and its layer, 2×2 k-points and a cutoff of 540 eV", "not_searched": ["The clean face's reaction Ru(tmm)(CO)₃ → C₇H₅O₃Ru* + H*, by C–H scission wasn't searched here."], "whole_molecule": {"held_by": "no bond or hydrogen bond, going by distances", "shortest_distances_Å": {"its O to an inhibitor's H": 2.63}, "height_of_its_Ru_above_the_undisturbed_layer's_highest_heavy_atom_Å": 1.9, "bader_charge_of_the_bound_molecule_e": -0.01, "binding_energy_eV": {"r²SCAN+rVV10": -0.55, "rev-vdW-DF2": -0.46, "optB88-vdW": -0.74, "spread": "0.28 eV (51%)"}, "vibrations": "estimated", "desorption": {"log10_rate_constant_per_second": {"r²SCAN+rVV10": [12.3, "at once", "at once"], "rev-vdW-DF2": ["at once", "at once", "at once"], "optB88-vdW": [10.1, 11.5, 12.5]}}}}}, "comparison": {"about": "These are calculated steps on ideal slabs, and no forecast of whether or where a film grows, even where the methods agree. A rule that we built on such steps called 22 of 50 published cases of selective deposition rightly (44%), where always saying “no selectivity” gets 25. What follows comes from the same states as the rates above. The precursor's uptake is how often an empty site gains it for at least a second. Where the bound molecule stays that long, every collision is assumed to count, less any that a calculated saddle before that state turns back. Otherwise it's the collisions times the chance of its likeliest reaction that leaves its central atom there. It has a range where a product can fall back or carry that atom off, or where the whole molecule, if it ignored its neighbours, would fill most sites but leaves within a second, as the further step that uses that state up takes a second or no time. Where r²SCAN+rVV10 has a by-product leave within that second, its calculated exit is the further step, and gives no range. By our own criterion the inhibitor stays where a lone molecule takes the layer's form within 100 s at 100 Pa, and then can't return to the gas within a second. A form that loses an H to a metal, or an acidic one to a bare metallic nitride's N or a metal's adsorbed O (whose hop to the metal is assumed), stays instead unless it's over 0.2 eV uphill in free energy, with that H adsorbed or gone as H₂ at 0.1 Pa, and always where we lack the H's energy. The layer is then taken to be complete, unless heat removes one of its molecules, or takes one over the top of a scission on a metal (other than a β hydrogen's), within a second, which may only thin it, and the precursor then has no rate. Nor has it where a form that wouldn't last crosses such a top, or loses one of two fragments other than H, sooner than it returns to the gas. Otherwise, where no form stays the surface is taken to be clean, though a few molecules may still break there, and where only another form does, whose layer wasn't calculated, the precursor has no rate. A layer is full by our own cut-off on what a further molecule gains, and a missing molecule's site is as it was before the inhibitor came. Further bonds, cross-links and reactions of a molecule's leftover ligands are left out, and only a few sorts of loss were searched. A form that has given off a by-product is assumed not to return, though on a hydroxylated oxide it might, by taking a neighbouring OH's proton.", "the_inhibitor's_fate": {"Cu(111)": {"r²SCAN+rVV10": ["stays", "stays", "stays"], "rev-vdW-DF2": ["stays", "stays", "stays but may not fill its layer"], "optB88-vdW": ["stays", "stays", "stays but may not fill its layer"]}, "SiOCH": {"r²SCAN+rVV10": ["reacts too slowly to stay", "reacts too slowly to stay", "reacts too slowly to stay"], "rev-vdW-DF2": ["reacts too slowly to stay", "reacts too slowly to stay", "reacts too slowly to stay"], "optB88-vdW": ["reacts too slowly to stay", "reacts too slowly to stay", "reacts too slowly to stay"], "HSE06-D3(BJ)": ["reacts too slowly to stay", "reacts too slowly to stay", "reacts too slowly to stay"], "ωB97M-V": ["reacts too slowly to stay", "reacts too slowly to stay", "reacts too slowly to stay"]}}, "log10_of_the_precursor's_uptake_on_Cu(111)_over_that_on_SiOCH": {"without the inhibitor": {"r²SCAN+rVV10": [10.9, "8.8 to 10.2", "5.8 to 11.0"], "rev-vdW-DF2": [6.0, "2.7 to 7.3", "0.8 to 8.3"], "optB88-vdW": ["3.1 to 5.0", "0.7 to 5.3", "-1.4 to 6.6"], "spread": [7.8, 8.1, 7.2]}}, "at_250_C": {"the inhibitor": "By r²SCAN+rVV10, on Cu(111) the inhibitor stays, and on SiOCH it reacts too slowly to stay. On Cu(111) the layer's form lasts only if the H that it loses is carried off. On Cu(111) each of its molecules keeps a reactive group on its Si, whose further reactions are left out. On Cu(111) no rate is given for the layer's loss by H₂.", "without the inhibitor": "By r²SCAN+rVV10, on Cu(111) the precursor is taken up by reacting (Ru(tmm)(CO)₃ → Ru(tmm)(CO)₂* + CO*), at very roughly 10^3 s⁻¹, or at about 10^4 s⁻¹ if the product of another path (Ru(tmm)(CO)₃ → Ru(CO)₃* + tmm*), which can fall back, is used up at once. On Cu(111) the top is approximate, so the rate is rough. On SiOCH the precursor is taken up by reacting (O–H* + Ru(tmm)(CO)₃ → O–Ru(CO)₃(tmm·H)*), at about 10^-6 s⁻¹. On SiOCH that reaction may have an easier way than the one that is given, so the rate may be too low. Its calculated uptake is at least tenfold faster on Cu(111) by r²SCAN+rVV10 and rev-vdW-DF2, but left undecided between the two by optB88-vdW."}}, "run_times": {"about": "Measured hours of all the calculations that this pair draws on, most of which other records share. A card is a GPU.", "programs": ["dft", "dft", "PET-MAD-S 1.6.0", "dft-python", "simple-dftd3 1.7"], "r²SCAN+rVV10": {"core_hours": 1525.64, "card_hours": 0.31}, "rev-vdW-DF2": {"core_hours": 234.08}, "optB88-vdW": {"core_hours": 211.22}, "HSE06-D3(BJ)": {"core_hours": 8.87, "card_hours": 0.05}, "ωB97M-V": {"core_hours": 20.81, "card_hours": 0.1}, "searches, and other runs": {"core_hours": 942.7, "card_hours": 0.17}}}